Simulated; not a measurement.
{"formula": "ZnZrF6", "space_group": "Fm-3m", "property": "Seebeck coefficient against doping and temperature", "of": {"carriers": "holes"}, "method": {"name": "Boltzmann equation at a constant relaxation time, on r²SCAN's bands with spin–orbit coupling", "program": "The DFT code and BoltzTraP2 26.3.1", "known_error": "In our only tests with gaps over 1 eV in r²SCAN, on three oxides and TiCoSb, whose gaps reach 2.2 eV, it fell short of all 14 measured coefficients, typically by a third."}, "notes": ["BoltzTraP2 interpolated the bands from 92 k-points that symmetry leaves distinct, and misses further points near the edges by about 1 meV.", "Each mass is that of one parabolic band with as many holes and the same conductivity or Seebeck coefficient.", "While one sign of carrier conducts, the coefficient depends on how the relaxation time changes with energy, and not on its length. The second set of values has scattering in proportion to the density of states, which in doped crystals missed measurements by more, nearly always falling short, and sometimes had the wrong sign.", "Doping only moves the Fermi level in the static crystal's bands, which is crude at 10²¹ per cm³. Phonon drag and polarons are left out, and whether the crystal can be so doped or so heated isn't calculated.", "The remaining notes are on the crystal's structure and ground state.", "The gap of a halide in r²SCAN is typically 25 to 35% too narrow, by our tests."], "caution": "Some of these results are doubtful; see the notes after them.", "structure": {"cell": {"a": 8.054}, "sites": [["Zn", "4a", 0, 0, 0], ["Zr", "4b", 0.5, 0.5, 0.5], ["F", "24e", 0.2502, 0, 0]], "relaxed_in": "r²SCAN", "starting_structure": "a calculated one from the Materials Project"}, "values": {"net_doping_per_cm3": [1e+18, 1e+19, 1e+20, 1e+21], "seebeck_coefficient_microvolt_per_K": {"300 K": [779, 581, 382, 185], "600 K": [831, 633, 434, 235], "900 K": [857, 658, 460, 260]}, "seebeck_coefficient_with_scattering_by_density_of_states_microvolt_per_K": {"300 K": [760, 562, 365, 177], "600 K": [828, 630, 432, 234], "900 K": [860, 662, 464, 265]}, "conductivity_over_relaxation_time_1e18_per_ohm_m_s": {"300 K": [0.017, 0.17, 1.7, 17], "600 K": [0.015, 0.15, 1.5, 15], "900 K": [0.014, 0.14, 1.4, 14]}, "fermi_level_below_the_valence_band_top_eV": {"300 K": [-0.17, -0.11, -0.05, 0.02], "600 K": [-0.39, -0.27, -0.15, -0.03], "900 K": [-0.63, -0.45, -0.27, -0.08]}, "conductivity_mass_in_electron_masses": {"300 K": [1.6, 1.6, 1.6, 1.7], "600 K": [1.8, 1.8, 1.8, 1.9], "900 K": [2.0, 2.0, 2.0, 2.1]}, "seebeck_mass_in_electron_masses": {"300 K": [9.1, 9.1, 9.1, 8.4], "600 K": [6.8, 6.8, 6.8, 6.5], "900 K": [5.5, 5.5, 5.5, 5.3]}, "highest_power_factor_over_relaxation_time_1e10_W_per_m_K2_s": {"300 K": 57, "600 K": 83, "900 K": 92}, "doping_at_that_power_factor_per_cm3": {"300 K": 1e+21, "600 K": 1e+21, "900 K": 1e+21}, "seebeck_coefficient_at_that_power_factor_microvolt_per_K": {"300 K": 185, "600 K": 235, "900 K": 260}, "gap_of_these_bands_eV": 6.76}, "ground_state": {"method": "r²SCAN", "program": "dft", "energy_above_hull_meV_per_atom": 19, "magnetic_order": "none"}, "notes_on_the_results": {"notes": ["The bands have a gap of 6.76 eV, against a gap of 6.80 eV without spin–orbit coupling.", "Within 0.3 eV of their top, the valence bands have maxima at L (4 valleys) and at L (4 valleys, 0.03 eV lower). Valleys with a barrier of under 15 meV between them count as one.", "The highest power factor is sought among the dopings of 10¹⁷ to 10²¹ per cm³ that give the coefficient the carriers' own sign, and leave the Fermi level within 0.5 eV of the gap. At 300, 600 and 900 K it is still rising at one of those limits."]}, "run_times": {"this_property": ["r²SCAN+SOC single point with band energies, 2 runs (8 atoms, 4×4×4 k-mesh): 7 s (bands at 6 k-points) and 8 s (bands at 20 k-points) on 4 vCPUs (AMD EPYC).", "r²SCAN+SOC single point with band energies (8 atoms, 4×4×4 k-mesh, bands at 102 k-points): 30 s on 16 vCPUs (Intel Xeon).", "BoltzTraP2, band interpolation and Boltzmann transport (8 atoms, 9 bands, 92 irreducible k-points): 10 s on 4 vCPUs (Intel Xeon).", "BoltzTraP2, band interpolation and search for valleys (8 atoms, 9 bands, 92 irreducible k-points): 3 s on 4 vCPUs (AMD EPYC).", "Together these used 9.9 vCPU-minutes."]}}